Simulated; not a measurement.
{"formula": "CuNiMnO4", "space_group": "Imma", "property": "Bader charges", "method": {"name": "r²SCAN+U (U = 3 eV on Cu, 2.4 eV on Ni and 1.7 eV on Mn), with Bader's analysis of the density", "program": "our DFT code", "known_error": "In our tests on over 100 crystals, our DFT code's and VASP's mean charges of an element differed by 0.01 e in the median, and by about 0.3 e at most, in perchlorates, where our DFT code's match a calculation with all the electrons."}, "notes": ["A Bader charge is not an oxidation state: in a salt it's usually smaller, and in an alloy it also counts how the atoms share the space.", "Our own script averages the atoms' charges, and gives any maximum of the density on a bond between two like atoms of a non-metal or metalloid to those atoms.", "The remaining notes are on the crystal's structure and ground state.", "A non-collinear magnetic order, of which none was calculated, may be lower.", "In our tests on ten oxides and oxychlorides of divalent Cu, the gap in r²SCAN with a U missed measured ones by 0.4 eV on average, and was from 1.0 too narrow to 0.4 too wide.", "r²SCAN+U can choose the wrong magnetic order, or give one to a crystal that really has none.", "Where Cu is beyond divalent, the gap and the moments can be false: r²SCAN with a U gave both to LaCuO₃, whose films are paramagnetic metals (Wang et al., arXiv:2504.07369, 2025)."], "caution": "The crystal's structure or ground state is in some doubt; see the notes after the results.", "structure": {"cell": {"a": 5.828, "b": 5.712, "c": 8.551}, "sites": [["Cu", "4e", 0, 0.25, 0.6435], ["Ni", "4c", 0.25, 0.25, 0.25], ["Mn", "4a", 0, 0, 0], ["O", "8h", 0, 0.0091, 0.2213], ["O", "8i", 0.2207, 0.25, 0.0069]], "relaxed_in": "r²SCAN+U (U = 3 eV on Cu, 2.4 eV on Ni and 1.7 eV on Mn)", "starting_structure": "a calculated one, made by putting other elements into a structure from the Materials Project or the Crystallography Open Database and relaxing it with the learned potential PET-OMat"}, "values": {"mean_charges_e": {"Cu": 1.19, "Ni": 1.34, "Mn": 2.0, "O": -1.13}, "mean_basin_volumes_Å3": {"Cu": 11.1, "Ni": 8.5, "Mn": 6.6, "O": 11.2}}, "ground_state": {"method": "r²SCAN+U", "program": "our DFT code", "energy_above_hull_meV_per_atom": 50, "magnetic_order": "antiferromagnetic", "kind_of_order_is_decided_in_this_method": false}, "notes_on_the_results": {"notes": ["The remaining notes are on the crystal's structure and ground state.", "The magnetic order is undecided, since the lowest states are too close to rank with confidence.", "The gap depends on the order: in r²SCAN+U and on the same k-points, another state, with a net moment of 4.0 μB per formula unit, has a gap that is 0.69 eV narrower.", "In its magnetic order, a distortion shifts atoms by up to 0.04 Å, which is averaged out in the structure that is given."]}, "run_times": {"this_property": ["Our DFT code, r²SCAN+U single point with Bader charges (28 atoms, 150 k-points, spin-polarised): 91 s on 16 vCPUs (AMD EPYC)."]}}